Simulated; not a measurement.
{"material": "amorphous Al₀.₈Si₀.₂O₁.₆ on Si", "family": "amorphous insulators on silicon, germanium and other cubic channels", "design": {"channel": "Si", "host": "Al", "guest": "Si", "share": 0.2, "nitrogen": 0}, "what": "one periodic stack of amorphous Al₀.₈Si₀.₂O₁.₆ and Si(001), with two interfaces", "formula": "Al40O96Si98", "method": "A stack is periodic, with two abrupt interfaces on Si(001), and has no native oxide, interlayer, hydrogen or fixed charge. The insulator has just enough extra anions to take the electrons of the faces' cut bonds. The insulator was melted and quenched between the faces by the learned potential PET-MAD, with every mass set to 25 u, under restraints that keep the channel whole, its back bonds free of anions, the anions apart and the film unpolarised. Then r²SCAN relaxed it for up to about eight steps at one k-point, with the channel's inner planes held, and lined up the two sides by the potentials at their atoms. The insulator's edges are medians over 6 cells of the glass alone, which PET-MAD quenched and r²SCAN relaxed. They are from PBE0 with 1/ε∞ of exact exchange, in one snapshot of PET-MAD's zero-point and 300 K vibrations. The channel's edges are HSE06's at r²SCAN's lattice, with the valence edge raised as spin–orbit coupling raises r²SCAN's. The code is our DFT code, but for the channel's lattice and spin–orbit shift and the glass's ε∞, which are VASP's.", "check_against_measurements": {"summary": "This method failed its check, against internal photoemission from one group on 12 channels and photoemission from seven groups on silicon. Between channels, a change in the insulator's conduction edge over the channel's valence edge was 0.68 eV off (root mean square), where 0.5 was allowed and predicting no change gives 0.70. A change of insulator was 0.69 eV off for electrons, against 0.64, and 0.87 for holes, against 0.92. Without silica, both were about twice as far off as predicting no change. Against internal photoemission, the conduction edges of insulators other than silica lay 0.5 eV too low on silicon, on average, and 0.5 eV too high on germanium. Barriers for holes were 0.7 eV too high on average, and Al₂O₃'s and HfO₂'s on silicon 0.9 to 2.3 eV too high. Nine of the alloy channels weren't compared, SiGe among them. The channel's gap, which the barrier for electrons subtracts, is unchecked, as are the density, the permittivity and the bonds.", "properties": {}}, "caveats": ["The potential feels no long-range field, and it sets where the ions near the interface end up, and so the interface's dipole. Melting eight pairs again in r²SCAN moved their mean barriers by up to 0.7 eV, and the standard errors leave that out.", "A stack has a gap if r²SCAN gives it over 0.3 eV at its one k-point. The others are averaged in, and the mean is unsound if they are the majority.", "By our own rule, a cell is partly crystallised if its cations' strongest Bragg peak is over half a perfect crystal's. Glassy ones have 0.15 to 0.4 of it, and some lie between.", "The hybrid's gaps of these glasses can miss those of real films by about 2 eV either way. Silica's is 9.9 eV against a measured 8.9 (Afanas'ev and Stesmans, 2000)."], "why_null": "On silicon, melts by this potential put the conduction edges of Al₂O₃, AlN and ZrO₂ 0.9 to 1.7 eV below those from internal photoemission, so such melts' barriers are left null where the cations are mostly Al or mostly Zr.", "against_photoemission": "This very pair wasn't compared. In the check's Al₂O₃ on Si, the insulator's conduction edge over the channel's valence edge is 1.37 eV below the median of 4 series of measurements (whose values span 0.6 eV), and the barrier for holes is 1.87 eV above the median of 6 series of measurements (whose values span 1.0 eV). This design may miss by another amount.", "this_stack": {"electron_barrier_ev": null, "hole_barrier_ev": null, "r2scan_gap_at_one_k_point_ev": 1.264}, "mean_of_all_stacks": {"electron_barrier_ev": null, "hole_barrier_ev": null, "percent_with_a_gap": 90.0}, "partly_crystallised": false, "strongest_bragg_peak_of_the_cations": 0.2, "mean_atom_of_the_channel_faces": {"bonds_to_insulator_anions": 2.0, "bonds_to_insulator_cations": 0.0, "bonds_along_the_face": 0.0, "share_with_under_four_bonds": 0.0}, "largest_force_left_ev_angstrom": 0.14, "quench_ps": 13.8, "structure_from_learned_potential": {"lattice_angstrom": [[10.88, 0.0, 0.0], [0.0, 10.88, 0.0], [0.0, 0.0, 30.276]], "sites_fractional": [["Si", 0.9986, 0.0318, 0.4535], ["Si", 0.2242, 0.2124, 0.4403], ["Si", 0.0282, 0.5206, 0.4496], ["Si", 0.2305, 0.7306, 0.4499], ["Si", 0.519, 0.0277, 0.4537], ["Si", 0.728, 0.2366, 0.4489], ["Si", 0.5001, 0.5207, 0.4505], ["Si", 0.7219, 0.7189, 0.4576], ["Si", 0.1252, 0.3747, 0.4033], ["Si", 0.3746, 0.1097, 0.4009], ["Si", 0.1122, 0.8768, 0.4103], ["Si", 0.3672, 0.6266, 0.4029], ["Si", 0.613, 0.3757, 0.4068], ["Si", 0.8669, 0.1284, 0.4032], ["Si", 0.627, 0.8752, 0.4115], ["Si", 0.873, 0.6244, 0.4091], ["Si", 0.9966, 0.2514, 0.3591], ["Si", 0.2424, 0.9881, 0.3596], ["Si", 0.9949, 0.7503, 0.362], ["Si", 0.2497, 0.4978, 0.3583], ["Si", 0.4966, 0.2478, 0.3596], ["Si", 0.7462, 0.9952, 0.3608], ["Si", 0.5007, 0.7542, 0.3617], ["Si", 0.7482, 0.4979, 0.3621], ["Si", 0.125, 0.125, 0.3144], ["Si", 0.375, 0.375, 0.3144], ["Si", 0.125, 0.625, 0.3144], ["Si", 0.375, 0.875, 0.3144], ["Si", 0.625, 0.125, 0.3144], ["Si", 0.875, 0.375, 0.3144], ["Si", 0.625, 0.625, 0.3144], ["Si", 0.875, 0.875, 0.3144], ["Si", 0.0, 0.0, 0.2695], ["Si", 0.25, 0.25, 0.2695], ["Si", 0.0, 0.5, 0.2695], ["Si", 0.25, 0.75, 0.2695], ["Si", 0.5, 0.0, 0.2695], ["Si", 0.75, 0.25, 0.2695], ["Si", 0.5, 0.5, 0.2695], ["Si", 0.75, 0.75, 0.2695], ["Si", 0.125, 0.375, 0.2246], ["Si", 0.375, 0.125, 0.2246], ["Si", 0.125, 0.875, 0.2246], ["Si", 0.375, 0.625, 0.2246], ["Si", 0.625, 0.375, 0.2246], ["Si", 0.875, 0.125, 0.2246], ["Si", 0.625, 0.875, 0.2246], ["Si", 0.875, 0.625, 0.2246], ["Si", 0.0, 0.25, 0.1797], ["Si", 0.25, 0.0, 0.1797], ["Si", 0.0, 0.75, 0.1797], ["Si", 0.25, 0.5, 0.1797], ["Si", 0.5, 0.25, 0.1797], ["Si", 0.75, 0.0, 0.1797], ["Si", 0.5, 0.75, 0.1797], ["Si", 0.75, 0.5, 0.1797], ["Si", 0.125, 0.125, 0.1348], ["Si", 0.375, 0.375, 0.1348], ["Si", 0.125, 0.625, 0.1348], ["Si", 0.375, 0.875, 0.1348], ["Si", 0.625, 0.125, 0.1348], ["Si", 0.875, 0.375, 0.1348], ["Si", 0.625, 0.625, 0.1348], ["Si", 0.875, 0.875, 0.1348], ["Si", 0.9974, 0.9988, 0.0895], ["Si", 0.2493, 0.256, 0.0905], ["Si", 0.9926, 0.5061, 0.0884], ["Si", 0.2493, 0.7539, 0.0893], ["Si", 0.495, 0.0012, 0.0887], ["Si", 0.7502, 0.2527, 0.0911], ["Si", 0.4993, 0.4987, 0.0898], ["Si", 0.7489, 0.7515, 0.0864], ["Si", 0.1225, 0.3815, 0.0468], ["Si", 0.3738, 0.1352, 0.0447], ["Si", 0.1246, 0.8788, 0.0432], ["Si", 0.3712, 0.6228, 0.0461], ["Si", 0.63, 0.3767, 0.0452], ["Si", 0.8685, 0.1251, 0.0467], ["Si", 0.6162, 0.8755, 0.0421], ["Si", 0.8745, 0.629, 0.0371], ["Si", 0.0107, 0.2397, 0.0056], ["Si", 0.2207, 0.0378, 0.0028], ["Si", 0.0252, 0.7403, 0.9941], ["Si", 0.2235, 0.5246, 0.0009], ["Si", 0.5237, 0.2373, 0.0006], ["Si", 0.7233, 0.0242, 0.0008], ["Si", 0.512, 0.7216, 0.9996], ["Si", 0.7245, 0.515, 0.9942], ["O", 0.6635, 0.0181, 0.8705], ["Al", 0.995, 0.8122, 0.687], ["Al", 0.2316, 0.3121, 0.8639], ["Al", 0.0185, 0.3199, 0.5994], ["O", 0.0141, 0.1959, 0.8339], ["O", 0.0215, 0.6704, 0.6563], ["O", 0.6228, 0.6239, 0.9864], ["Al", 0.7818, 0.9198, 0.6226], ["Al", 0.4996, 0.4441, 0.5515], ["O", 0.0962, 0.6016, 0.79], ["O", 0.1669, 0.3264, 0.7535], ["O", 0.7079, 0.854, 0.7257], ["O", 0.6219, 0.14, 0.4703], ["O", 0.9829, 0.457, 0.4946], ["Al", 0.4061, 0.4219, 0.9276], ["Al", 0.4337, 0.773, 0.8101], ["Al", 0.6638, 0.001, 0.7092], ["O", 0.9502, 0.3096, 0.9642], ["O", 0.4856, 0.315, 0.9578], ["Al", 0.5609, 0.1212, 0.5365], ["Si", 0.9783, 0.6773, 0.7698], ["O", 0.1136, 0.1284, 0.4617], ["Al", 0.2293, 0.1758, 0.7701], ["O", 0.3892, 0.1685, 0.743], ["O", 0.1285, 0.4493, 0.6091], ["O", 0.1242, 0.6299, 0.9857], ["Si", 0.9115, 0.3038, 0.8271], ["O", 0.1298, 0.6243, 0.4638], ["Al", 0.1347, 0.2848, 0.6954], ["Al", 0.2065, 0.0066, 0.6789], ["O", 0.26, 0.5608, 0.6755], ["Al", 0.5794, 0.5391, 0.7961], ["O", 0.1807, 0.002, 0.6193], ["Al", 0.6724, 0.1871, 0.861], ["O", 0.048, 0.7976, 0.7439], ["Si", 0.3979, 0.1934, 0.6888], ["Al", 0.6704, 0.6848, 0.5598], ["O", 0.6221, 0.1297, 0.9858], ["O", 0.0398, 0.9618, 0.678], ["O", 0.3051, 0.7807, 0.4922], ["O", 0.3042, 0.2313, 0.8185], ["O", 0.6383, 0.7904, 0.807], ["O", 0.3067, 0.3118, 0.6759], ["O", 0.6925, 0.3154, 0.626], ["Al", 0.4623, 0.3042, 0.8327], ["O", 0.4802, 0.7671, 0.7447], ["O", 0.9913, 0.8003, 0.9462], ["Al", 0.5089, 0.9635, 0.8636], ["O", 0.2434, 0.6353, 0.5653], ["O", 0.9792, 0.2213, 0.5529], ["O", 0.4624, 0.8167, 0.6578], ["Si", 0.3234, 0.2633, 0.5324], ["O", 0.3174, 0.2455, 0.4805], ["Si", 0.2776, 0.0716, 0.9074], ["Al", 0.6712, 0.2668, 0.7719], ["O", 0.3843, 0.4623, 0.5991], ["Al", 0.7562, 0.4634, 0.6046], ["O", 0.1469, 0.4345, 0.8437], ["Si", 0.427, 0.8575, 0.7061], ["Si", 0.9586, 0.8104, 0.8939], ["O", 0.5025, 0.9825, 0.718], ["O", 0.4199, 0.0667, 0.8918], ["Al", 0.755, 0.7127, 0.8383], ["O", 0.5249, 0.4723, 0.6787], ["O", 0.5049, 0.5563, 0.9106], ["O", 0.5012, 0.7077, 0.564], ["Al", 0.637, 0.3637, 0.6792], ["O", 0.9426, 0.9633, 0.8774], ["O", 0.6661, 0.8453, 0.5936], ["O", 0.4551, 0.9477, 0.8068], ["O", 0.7921, 0.183, 0.9034], ["O", 0.6621, 0.6096, 0.752], ["O", 0.7928, 0.2798, 0.4949], ["Al", 0.8699, 0.0953, 0.546], ["O", 0.7781, 0.2383, 0.8151], ["O", 0.6555, 0.1167, 0.7488], ["O", 0.8774, 0.7248, 0.8022], ["O", 0.1469, 0.0236, 0.7899], ["O", 0.4771, 0.2791, 0.5419], ["O", 0.3638, 0.8875, 0.5793], ["Al", 0.6444, 0.481, 0.8919], ["O", 0.8484, 0.8122, 0.6598], ["O", 0.0592, 0.7458, 0.8638], ["O", 0.642, 0.5018, 0.5641], ["O", 0.2768, 0.8896, 0.7162], ["Al", 0.186, 0.6667, 0.8431], ["O", 0.7384, 0.7354, 0.5103], ["O", 0.891, 0.3868, 0.8703], ["O", 0.4801, 0.0088, 0.5053], ["Si", 0.2464, 0.494, 0.5766], ["O", 0.1716, 0.1338, 0.7135], ["Si", 0.6361, 0.7541, 0.7548], ["O", 0.8159, 0.7686, 0.8873], ["O", 0.2205, 0.2099, 0.9076], ["Al", 0.069, 0.0458, 0.8451], ["O", 0.9166, 0.6023, 0.73], ["Al", 0.3779, 0.4638, 0.661], ["Al", 0.8508, 0.3276, 0.9218], ["Al", 0.5028, 0.0709, 0.7726], ["Al", 0.7994, 0.018, 0.9039], ["O", 0.2756, 0.1595, 0.5643], ["Al", 0.9053, 0.3522, 0.5244], ["Al", 0.1009, 0.4358, 0.7896], ["O", 0.5052, 0.0819, 0.5932], ["O", 0.1885, 0.9922, 0.8761], ["Al", 0.3337, 0.0421, 0.5976], ["O", 0.1084, 0.1328, 0.9914], ["O", 0.3753, 0.3816, 0.8735], ["O", 0.9041, 0.0059, 0.5964], ["O", 0.6039, 0.3328, 0.8732], ["O", 0.55, 0.1703, 0.8177], ["O", 0.9205, 0.0163, 0.4993], ["O", 0.0451, 0.215, 0.6426], ["Al", 0.0317, 0.0537, 0.6279], ["O", 0.8929, 0.4105, 0.5801], ["O", 0.7853, 0.9673, 0.957], ["Al", 0.5053, 0.8367, 0.6023], ["O", 0.8037, 0.5011, 0.6641], ["O", 0.2819, 0.4702, 0.9568], ["O", 0.9416, 0.39, 0.7822], ["O", 0.7429, 0.4532, 0.9406], ["O", 0.4475, 0.6126, 0.811], ["O", 0.7895, 0.6337, 0.5971], ["O", 0.5542, 0.3802, 0.7874], ["O", 0.2916, 0.6548, 0.8865], ["Al", 0.3457, 0.7502, 0.5459], ["Al", 0.633, 0.1582, 0.6207], ["O", 0.742, 0.3467, 0.7253], ["O", 0.4508, 0.4963, 0.5003], ["O", 0.2783, 0.0024, 0.9555], ["O", 0.2416, 0.3886, 0.5392], ["O", 0.0296, 0.4161, 0.6902], ["O", 0.352, 0.0757, 0.6599], ["O", 0.7119, 0.1265, 0.5629], ["Si", 0.4242, 0.6905, 0.9045], ["Al", 0.111, 0.5374, 0.6616], ["Al", 0.1853, 0.8762, 0.769], ["O", 0.2625, 0.7777, 0.805], ["Al", 0.8761, 0.4481, 0.718], ["O", 0.4773, 0.7995, 0.8711], ["O", 0.6855, 0.5646, 0.8442], ["O", 0.4402, 0.7529, 0.9532], ["Al", 0.8553, 0.6514, 0.6481], ["O", 0.614, 0.6165, 0.454], ["O", 0.5399, 0.2201, 0.6742], ["O", 0.7092, 0.0388, 0.6549]]}, "structure_after_r2scan": {"lattice_angstrom": [[10.88, 0.0, 0.0], [0.0, 10.88, 0.0], [0.0, 0.0, 30.276]], "sites_fractional": [["Si", 0.0065, 0.0333, 0.4514], ["Si", 0.2299, 0.2147, 0.4389], ["Si", 0.0352, 0.5224, 0.4494], ["Si", 0.2356, 0.7325, 0.4494], ["Si", 0.524, 0.029, 0.4525], ["Si", 0.7338, 0.2402, 0.448], ["Si", 0.5055, 0.5236, 0.4495], ["Si", 0.7286, 0.7206, 0.4558], ["Si", 0.1301, 0.3772, 0.4032], ["Si", 0.3785, 0.1105, 0.4001], ["Si", 0.1169, 0.8777, 0.41], ["Si", 0.3709, 0.6286, 0.4026], ["Si", 0.6159, 0.3771, 0.4065], ["Si", 0.8715, 0.1307, 0.4027], ["Si", 0.6315, 0.8766, 0.4112], ["Si", 0.8777, 0.624, 0.4089], ["Si", 0.0001, 0.2542, 0.3588], ["Si", 0.2444, 0.9894, 0.3592], ["Si", 0.9979, 0.7513, 0.3616], ["Si", 0.2526, 0.5002, 0.3578], ["Si", 0.499, 0.2492, 0.3591], ["Si", 0.749, 0.9978, 0.3603], ["Si", 0.5034, 0.7557, 0.3612], ["Si", 0.7504, 0.4995, 0.3615], ["Si", 0.125, 0.125, 0.3144], ["Si", 0.375, 0.375, 0.3144], ["Si", 0.125, 0.625, 0.3144], ["Si", 0.375, 0.875, 0.3144], ["Si", 0.625, 0.125, 0.3144], ["Si", 0.875, 0.375, 0.3144], ["Si", 0.625, 0.625, 0.3144], ["Si", 0.875, 0.875, 0.3144], ["Si", 0.0, 0.0, 0.2695], ["Si", 0.25, 0.25, 0.2695], ["Si", 0.0, 0.5, 0.2695], ["Si", 0.25, 0.75, 0.2695], ["Si", 0.5, 0.0, 0.2695], ["Si", 0.75, 0.25, 0.2695], ["Si", 0.5, 0.5, 0.2695], ["Si", 0.75, 0.75, 0.2695], ["Si", 0.125, 0.375, 0.2246], ["Si", 0.375, 0.125, 0.2246], ["Si", 0.125, 0.875, 0.2246], ["Si", 0.375, 0.625, 0.2246], ["Si", 0.625, 0.375, 0.2246], ["Si", 0.875, 0.125, 0.2246], ["Si", 0.625, 0.875, 0.2246], ["Si", 0.875, 0.625, 0.2246], ["Si", 0.0, 0.25, 0.1797], ["Si", 0.25, 0.0, 0.1797], ["Si", 0.0, 0.75, 0.1797], ["Si", 0.25, 0.5, 0.1797], ["Si", 0.5, 0.25, 0.1797], ["Si", 0.75, 0.0, 0.1797], ["Si", 0.5, 0.75, 0.1797], ["Si", 0.75, 0.5, 0.1797], ["Si", 0.125, 0.125, 0.1348], ["Si", 0.375, 0.375, 0.1348], ["Si", 0.125, 0.625, 0.1348], ["Si", 0.375, 0.875, 0.1348], ["Si", 0.625, 0.125, 0.1348], ["Si", 0.875, 0.375, 0.1348], ["Si", 0.625, 0.625, 0.1348], ["Si", 0.875, 0.875, 0.1348], ["Si", 0.999, 0.9972, 0.0897], ["Si", 0.2529, 0.2525, 0.0903], ["Si", 0.9965, 0.5028, 0.0883], ["Si", 0.2516, 0.7513, 0.0895], ["Si", 0.4976, 0.9988, 0.0885], ["Si", 0.7524, 0.2505, 0.0909], ["Si", 0.5015, 0.4971, 0.0897], ["Si", 0.7512, 0.7484, 0.0864], ["Si", 0.1281, 0.3786, 0.0465], ["Si", 0.377, 0.1315, 0.0438], ["Si", 0.1266, 0.8756, 0.0436], ["Si", 0.3747, 0.6212, 0.0456], ["Si", 0.6313, 0.3735, 0.0448], ["Si", 0.8722, 0.1237, 0.0464], ["Si", 0.62, 0.8725, 0.0417], ["Si", 0.8783, 0.6254, 0.0371], ["Si", 0.0173, 0.2359, 0.0059], ["Si", 0.2237, 0.0316, 0.0029], ["Si", 0.0314, 0.7341, 0.9952], ["Si", 0.2305, 0.5203, 0.0004], ["Si", 0.5278, 0.2338, 1.0], ["Si", 0.7281, 0.0214, 0.0012], ["Si", 0.5176, 0.7176, 0.9995], ["Si", 0.7286, 0.5114, 0.9946], ["O", 0.6779, 0.0159, 0.8699], ["Al", 0.0131, 0.8042, 0.6858], ["Al", 0.2441, 0.2906, 0.8626], ["Al", 0.0363, 0.3141, 0.5968], ["O", 0.0143, 0.1763, 0.833], ["O", 0.0384, 0.663, 0.6552], ["O", 0.6266, 0.6189, 0.985], ["Al", 0.7984, 0.9147, 0.6211], ["Al", 0.5127, 0.4436, 0.5494], ["O", 0.1176, 0.5932, 0.7941], ["O", 0.1848, 0.3189, 0.7511], ["O", 0.7269, 0.8498, 0.7246], ["O", 0.6293, 0.1412, 0.4699], ["O", 0.9945, 0.4573, 0.495], ["Al", 0.4123, 0.4168, 0.9262], ["Al", 0.4554, 0.7671, 0.8083], ["Al", 0.682, 0.997, 0.7078], ["O", 0.9604, 0.3069, 0.9639], ["O", 0.4907, 0.3086, 0.956], ["Al", 0.5761, 0.1221, 0.5338], ["Si", 0.0011, 0.6673, 0.7703], ["O", 0.1196, 0.1316, 0.4612], ["Al", 0.246, 0.168, 0.7678], ["O", 0.4067, 0.1604, 0.7411], ["O", 0.1437, 0.4456, 0.6079], ["O", 0.1307, 0.6251, 0.985], ["Si", 0.93, 0.299, 0.8272], ["O", 0.135, 0.6274, 0.4645], ["Al", 0.1543, 0.2764, 0.6927], ["Al", 0.2272, 0.9994, 0.6761], ["O", 0.2749, 0.5509, 0.675], ["Al", 0.5958, 0.5325, 0.794], ["O", 0.2018, 0.9958, 0.6168], ["Al", 0.6865, 0.1855, 0.8598], ["O", 0.0692, 0.7876, 0.7432], ["Si", 0.4166, 0.1857, 0.687], ["Al", 0.6866, 0.679, 0.5569], ["O", 0.6269, 0.1263, 0.9854], ["O", 0.0618, 0.9516, 0.6754], ["O", 0.3128, 0.7811, 0.4917], ["O", 0.3225, 0.2197, 0.8165], ["O", 0.657, 0.7813, 0.8057], ["O", 0.3255, 0.3039, 0.6737], ["O", 0.7097, 0.3115, 0.6247], ["Al", 0.4756, 0.2997, 0.8315], ["O", 0.4998, 0.7612, 0.7436], ["O", 0.0004, 0.7944, 0.9466], ["Al", 0.5258, 0.9561, 0.8629], ["O", 0.2596, 0.6335, 0.5651], ["O", 0.9921, 0.2171, 0.5505], ["O", 0.4809, 0.8061, 0.6569], ["Si", 0.3372, 0.2612, 0.5303], ["O", 0.3264, 0.2461, 0.4786], ["Si", 0.2866, 0.0519, 0.9072], ["Al", 0.6888, 0.2631, 0.7704], ["O", 0.399, 0.4592, 0.5978], ["Al", 0.7723, 0.4593, 0.6027], ["O", 0.1353, 0.3879, 0.842], ["Si", 0.4469, 0.8512, 0.7048], ["Si", 0.9685, 0.8068, 0.8947], ["O", 0.5217, 0.976, 0.7166], ["O", 0.4296, 0.0472, 0.8928], ["Al", 0.7731, 0.7023, 0.8368], ["O", 0.5416, 0.4673, 0.6768], ["O", 0.5135, 0.55, 0.9084], ["O", 0.5172, 0.7003, 0.5622], ["Al", 0.6526, 0.3584, 0.6776], ["O", 0.9514, 0.9582, 0.879], ["O", 0.6818, 0.8388, 0.5932], ["O", 0.4768, 0.9408, 0.8056], ["O", 0.8009, 0.1828, 0.9037], ["O", 0.6817, 0.6032, 0.7504], ["O", 0.7979, 0.2856, 0.494], ["Al", 0.8854, 0.0899, 0.5445], ["O", 0.7911, 0.2392, 0.8147], ["O", 0.6733, 0.1118, 0.748], ["O", 0.895, 0.7163, 0.8004], ["O", 0.1621, 0.0187, 0.7881], ["O", 0.4903, 0.2796, 0.5393], ["O", 0.385, 0.8826, 0.5783], ["Al", 0.6549, 0.4761, 0.8912], ["O", 0.8672, 0.8066, 0.658], ["O", 0.071, 0.7517, 0.8625], ["O", 0.6567, 0.4968, 0.5626], ["O", 0.2971, 0.884, 0.7146], ["Al", 0.2021, 0.6842, 0.8424], ["O", 0.7526, 0.7368, 0.5085], ["O", 0.9001, 0.3826, 0.8699], ["O", 0.4881, 0.0105, 0.5047], ["Si", 0.261, 0.4916, 0.5754], ["O", 0.1907, 0.1255, 0.7109], ["Si", 0.6564, 0.7479, 0.7531], ["O", 0.8304, 0.7554, 0.8864], ["O", 0.2317, 0.1907, 0.9062], ["Al", 0.0789, 0.0339, 0.8444], ["O", 0.946, 0.5881, 0.7307], ["Al", 0.3944, 0.4579, 0.6593], ["Al", 0.8617, 0.3268, 0.9218], ["Al", 0.521, 0.0656, 0.7717], ["Al", 0.8104, 0.0194, 0.9051], ["O", 0.2915, 0.1559, 0.5622], ["Al", 0.9166, 0.3492, 0.5229], ["Al", 0.1162, 0.4243, 0.7882], ["O", 0.5213, 0.0864, 0.591], ["O", 0.1999, 0.9754, 0.8737], ["Al", 0.3542, 0.0389, 0.5946], ["O", 0.1138, 0.1286, 0.9904], ["O", 0.3803, 0.3741, 0.8717], ["O", 0.9212, 0.9995, 0.5948], ["O", 0.6113, 0.3291, 0.8719], ["O", 0.5642, 0.1652, 0.817], ["O", 0.9317, 0.0119, 0.4977], ["O", 0.0669, 0.2067, 0.6392], ["Al", 0.0522, 0.045, 0.6249], ["O", 0.9094, 0.4048, 0.5794], ["O", 0.7914, 0.9647, 0.9572], ["Al", 0.5223, 0.8251, 0.6014], ["O", 0.8225, 0.4996, 0.6625], ["O", 0.2903, 0.4685, 0.9557], ["O", 0.9572, 0.3804, 0.7806], ["O", 0.7511, 0.4508, 0.9404], ["O", 0.4644, 0.6069, 0.8085], ["O", 0.8058, 0.629, 0.5943], ["O", 0.5689, 0.374, 0.7852], ["O", 0.3043, 0.6537, 0.8844], ["Al", 0.3614, 0.7469, 0.544], ["Al", 0.6519, 0.1543, 0.6181], ["O", 0.7591, 0.3414, 0.7232], ["O", 0.457, 0.4984, 0.4997], ["O", 0.2784, 0.9875, 0.9556], ["O", 0.2537, 0.3848, 0.5388], ["O", 0.0453, 0.404, 0.6875], ["O", 0.3729, 0.0679, 0.6578], ["O", 0.7283, 0.122, 0.5613], ["Si", 0.4376, 0.6856, 0.9034], ["Al", 0.1262, 0.529, 0.6607], ["Al", 0.2035, 0.874, 0.7663], ["O", 0.2824, 0.7792, 0.8029], ["Al", 0.894, 0.4405, 0.7156], ["O", 0.4952, 0.7911, 0.8695], ["O", 0.6991, 0.5566, 0.8427], ["O", 0.4496, 0.7482, 0.9518], ["Al", 0.8744, 0.6473, 0.6443], ["O", 0.6187, 0.6192, 0.4557], ["O", 0.5584, 0.2147, 0.6733], ["O", 0.7263, 0.0343, 0.6532]]}, "definitions": "The barrier for holes is the channel's valence edge less the insulator's, and that for electrons is the insulator's conduction edge less the channel's. By our own rule, the glass's valence edge passes over one filled level for every 20 anions, which in oxides usually puts it 0.2 to 0.7 eV under the highest, and with nitrogen can put it further. Its conduction edge passes over up to as many empty levels that are spread over fewer than ten atoms.", "run_times": ["r²SCAN and HSE06 on the channel's crystal in our DFT code (8 atoms): 26 s on 16 vCPUs (Intel Xeon).", "melt, quench and vibrations of the glass with PET-MAD, 6 runs (117 atoms): 1,820 to 1,961 s each on 4 vCPUs (AMD EPYC).", "r²SCAN relaxation of the glass in our DFT code, 6 runs (117 atoms): 81 to 266 s each on 16 vCPUs (AMD EPYC).", "levels of the glass in our DFT code, once with HSE06 and twice with dielectric-dependent PBE0, 6 runs (117 atoms): 115 to 319 s each on 16 vCPUs (AMD EPYC).", "melt and quench of the insulator on the channel with PET-MAD, 10 runs (234 atoms): 831 to 1,575 s each on 16 vCPUs (AMD EPYC, Intel Xeon).", "r²SCAN relaxation of the stack in our DFT code, 10 runs (234 atoms): 92 to 159 s each on 16 vCPUs (AMD EPYC, Intel Xeon)."]}